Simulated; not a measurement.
{"formula": "Mg2ZrAu3", "space_group": "P4/mmm", "property": "plasma frequency and Fermi velocity", "method": {"name": "r²SCAN", "program": "The DFT code and BoltzTraP2 26.3.1", "known_error": "In our tests on 28 metals, its plasma frequencies missed the measured ones by 13% in the median and were mostly too high, most of all in the magnets Fe and FeSn, at 1.7 and 2.6 times the measured."}, "notes": ["BoltzTraP2 interpolated the bands from 108 irreducible k-points. The sums over the Fermi surface are at 300 K, without spin–orbit coupling. The plasma frequency is Drude's, unscreened. All electrons are taken to have one mean free path λ, which isn't calculated. Correlations that make electrons heavier are left out.", "These are the figures of the magnetic order that is given, and can change much with that order.", "The remaining notes are on the crystal's structure and ground state.", "r²SCAN can give a metal moments that are too large, or that the real one lacks, and can choose the wrong order."], "caution": "The crystal's structure or ground state is in some doubt; see the notes after the results.", "values": {"plasma_frequency_eV": 5.44, "rms_fermi_velocity_1e5_m_per_s": 6.94, "resistivity_times_mean_free_path_1e-16_ohm_m2": 12.3, "lowest_plasma_frequency_eV": 3.44, "highest_plasma_frequency_eV": 6.2, "resistivity_times_mean_free_path_along_best_axis_1e-16_ohm_m2": 9.66, "resistivity_times_mean_free_path_along_worst_axis_1e-16_ohm_m2": 27.6}, "structure": {"cell": {"a": 3.233, "c": 10.49}, "sites": [["Mg", "2g", 0, 0, 0.3407], ["Zr", "1a", 0, 0, 0], ["Au", "1d", 0.5, 0.5, 0.5], ["Au", "2h", 0.5, 0.5, 0.1798]], "relaxed_in": "r²SCAN", "starting_structure": "a calculated one from the Alexandria database"}, "ground_state": {"method": "r²SCAN", "program": "dft", "energy_above_hull_meV_per_atom": 33, "magnetic_order": "antiferromagnetic", "kind_of_order_is_decided_in_this_method": false}, "notes_on_the_results": {"notes": ["The plasma frequency is 6.20 eV in the ab plane and 3.44 along c, with a root mean square of 5.44. On their own k-mesh, these sums have 0.43 states per eV and atom at the Fermi level.", "The resistivity times λ is 9.66 × 10⁻¹⁶ Ω m² in the ab plane and 27.6 along c, with a harmonic mean of 12.3.", "The remaining notes are on the crystal's structure and ground state.", "The magnetic order is undecided, since the lowest states are too close to rank with confidence."]}, "run_times": {"this_property": ["r²SCAN single point with band energies, 3 runs (12 atoms, 512 k-points, spin-polarised): from 24 s (bands at 56 k-points) to 49 s (bands at 320 k-points) on 16 vCPUs (AMD EPYC), summing to 1.7 min.", "BoltzTraP2, band interpolation and Boltzmann transport, 2 runs (12 atoms): 19 s (18 bands, 56 irreducible k-points) and 21 s (16 bands, 108 irreducible k-points) on 4 vCPUs (AMD EPYC).", "Together these used 30 vCPU-minutes."]}}